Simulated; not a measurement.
{"formula": "Y4Au3Sn", "space_group": "Pmm2", "property": "electric field gradients and quadrupole couplings", "method": {"name": "r²SCAN", "program": "dft", "known_error": "These runs use's own PAW data, which differ from the ground state's."}, "notes": ["The gradients are for atoms at rest. Vzz is the tensor's principal value of largest size. A coupling is the size of eQVzz/h, for the isotope's tabulated quadrupole moment Q (Stone, IAEA, INDC(NDS)-0833, 2021). A site's number counts its element's sites in the structure's order.", "Spin–orbit coupling is left out, which can move the gradients at and beside Au and Sn. In our tests it moved some heavy elements' by next to nothing, and Bi's in Bi₂Se₃ by over half."], "caution": "Some of these results are doubtful; see the notes after them.", "values": {"sites": {"Y1": {"Vzz_1e21_V_per_m2": -1.33, "asymmetry": 0.36}, "Y2": {"Vzz_1e21_V_per_m2": -1.14, "asymmetry": 0.77}, "Y3": {"Vzz_1e21_V_per_m2": 1.95, "asymmetry": 0.78}, "Y4": {"Vzz_1e21_V_per_m2": 2.25, "asymmetry": 0.43}, "Au1": {"Vzz_1e21_V_per_m2": 18.9, "asymmetry": 0.03, "Vzz_axis": "along a", "isotope": "197Au", "quadrupole_coupling_size_MHz": 250, "highest_NQR_line_MHz": 125}, "Au2": {"Vzz_1e21_V_per_m2": 14.9, "asymmetry": 0.5, "Vzz_axis": "along a", "isotope": "197Au", "quadrupole_coupling_size_MHz": 196, "highest_NQR_line_MHz": 102}, "Au3": {"Vzz_1e21_V_per_m2": 19.3, "asymmetry": 0.29, "Vzz_axis": "along a", "isotope": "197Au", "quadrupole_coupling_size_MHz": 256, "highest_NQR_line_MHz": 130}, "Sn": {"Vzz_1e21_V_per_m2": -0.92, "asymmetry": 0.78}}}, "structure": {"cell": {"a": 3.912, "b": 4.56, "c": 11.149}, "sites": [["Y", "1a", 0, 0, 0], ["Y", "1b", 0, 0.5, 0.296], ["Y", "1c", 0.5, 0, 0.5098], ["Y", "1d", 0.5, 0.5, 0.7764], ["Au", "1a", 0, 0, 0.7332], ["Au", "1b", 0, 0.5, 0.5614], ["Au", "1c", 0.5, 0, 0.2391], ["Sn", "1d", 0.5, 0.5, 0.0653]], "relaxed_in": "r²SCAN", "starting_structure": "a calculated one from the Alexandria database"}, "ground_state": {"method": "r²SCAN", "program": "dft", "energy_above_hull_meV_per_atom": 33, "magnetic_order": "none"}, "notes_on_the_results": {"notes": ["By Löwdin's projections in the DFT code, Au1's d orbitals hold 9.57 electrons, and dxy + dx²−y² − (dxz + dyz)/2 − dz² is −0.02, with z along the axis of Vzz; Au2's d orbitals hold 9.56 electrons, and dxy + dx²−y² − (dxz + dyz)/2 − dz² is −0.02, with z along the axis of Vzz; Au3's d orbitals hold 9.58 electrons, and dxy + dx²−y² − (dxz + dyz)/2 − dz² is −0.03, with z along the axis of Vzz. These counts move charge from anions to cations, so they compare only between sites with like neighbours, and to about 0.03 electron. A positive imbalance makes Vzz more positive, but uneven p orbitals, which aren't counted, often outweigh it.", "The gradient at Au1, Au2 and Au3 is less sure than the known error says. Those of linear gold(I) were 11 to 38% too small, and those of square-planar gold(III) up to 1.9 mm/s off, most of all where the measured one is near zero.", "At Y1, Y2, Y3, Y4 and Sn, a coarser mesh of k-points may change the gradient by up to a quarter, or by 0.04 × 10²¹ V/m² where it is small."]}, "run_times": {"this_property": ["r²SCAN single point with electric field gradients (8 atoms, 1,950 k-points): 6.0 min on 4 vCPUs (Intel Xeon).", "r²SCAN single point with electric field gradients on a coarser k-mesh as a check (8 atoms, 960 k-points): 2.7 min on 4 vCPUs (Intel Xeon).", "r²SCAN single point (8 atoms, 432 k-points): 55 s on 4 vCPUs (AMD EPYC).", "Together these used 39 vCPU-minutes."]}}